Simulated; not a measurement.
{"formula": "LiMgAs", "space_group": "F-43m", "property": "Bader charges", "method": {"name": "r²SCAN, with Bader's analysis of the density", "program": "our DFT code", "known_error": "In our tests on over 100 crystals, our DFT code's and VASP's mean charges of an element differed by 0.01 e in the median, and by about 0.3 e at most, in perchlorates, where our DFT code's match a calculation with all the electrons."}, "notes": ["A Bader charge is not an oxidation state: in a salt it's usually smaller, and in an alloy it also counts how the atoms share the space.", "Our own script averages the atoms' charges, and gives any maximum of the density on a bond between two like atoms of a non-metal or metalloid to those atoms.", "The remaining notes are on the crystal's structure and ground state.", "The gap in r²SCAN is typically 20 to 30% too narrow, by our tests."], "values": {"mean_charges_e": {"Li": 0.87, "Mg": 1.59, "As": -2.46}, "mean_basin_volumes_Å3": {"Li": 3.7, "Mg": 7.0, "As": 47.8}}, "structure": {"cell": {"a": 6.164}, "sites": [["Li", "4a", 0, 0, 0], ["Mg", "4b", 0.5, 0.5, 0.5], ["As", "4c", 0.25, 0.25, 0.25]], "relaxed_in": "r²SCAN", "starting_structure": "a calculated one from the Materials Project"}, "ground_state": {"method": "r²SCAN", "program": "our DFT code", "energy_above_hull_meV_per_atom": 0, "magnetic_order": "none"}, "run_times": {"this_property": ["Our DFT code, r²SCAN single point with Bader charges (3 atoms, 9×9×9 k-mesh): 3 s on 4 vCPUs (AMD EPYC)."]}}